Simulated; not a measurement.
{"formula": "BiZnO3", "space_group": "R3", "property": "self-trapping of a carrier as a small polaron", "of": {"carrier": "electron"}, "method": {"name": "r²SCAN supercell at one k-point, searched from several distortions in PBEsol, with the carrier's self-interaction avoided by taking its energy from an orbital of the distorted, neutral cell and its forces from a run with a twentieth of it, and corrected for the cell's size", "program": "VASP 6.6.1, with our DFT code for the permittivities, and pydefect 0.10.1 for the correction", "known_error": "In 34 cases in oxides and halides, of which only three were free holes, it agreed with measurement on whether a carrier traps itself."}, "notes": ["The values leave out spin–orbit coupling.", "The remaining notes are on the crystal's structure and ground state.", "The gap of an oxide of Zn, Cd, In or tetravalent Sn in r²SCAN is often half the real one."], "caution": "Some of these results are doubtful; see the notes after them.", "values": {"trapping_energy_eV": null}, "structure": {"cell": {"a": 5.568, "c": 14.167}, "sites": [["Bi", "3a", 0, 0, 0], ["Bi", "3a", 0, 0, 0.2759], ["Zn", "3a", 0, 0, 0.4895], ["Zn", "3a", 0, 0, 0.771], ["O", "9b", 0.0138, 0.3126, 0.8756], ["O", "9b", 0.0292, 0.6181, 0.0458]], "relaxed_in": "r²SCAN", "starting_structure": "a calculated one from the Alexandria database"}, "ground_state": {"method": "r²SCAN", "program": "our DFT code", "energy_above_hull_meV_per_atom": 116, "magnetic_order": "none"}, "notes_on_the_results": {"notes": ["The supercell has 60 atoms, and its images lie 9.7 Å apart. In that cell, at one mean-value k-point, away from Γ, VASP relaxed four starting distortions with PBEsol. In r²SCAN, at that k-point, the undistorted cell's lowest empty orbital is 67% on O, 26% on Bi and 7% on Zn, counting only what lies within spheres about the atoms, which would miss much of it if it is s-like. The electron's level is the energy of the lowest empty orbital of the distorted, neutral cell.", "Self-trapping energy: not settled, since from one starting structure its level reached the other band edge, which a semilocal gap puts too near, and the method can't follow it there.", "The remaining notes are on the crystal's structure and ground state.", "Another structure of this formula, one from the Materials Project in space group P2_1/c, lies 21 meV per atom below the crystal."]}, "run_times": {"this_property": ["Our DFT code, r²SCAN single point (10 atoms, 4×4×4 k-mesh): 6 s on 4 vCPUs (Intel Xeon 6975P-C).", "Our DFT code, r²SCAN DFPT Γ-point phonons, permittivity and Born charges with their ground state (10 atoms, 6×6×6 k-mesh, further k-points of its own for the field's response): 31 s on 16 vCPUs (AMD EPYC)."]}}